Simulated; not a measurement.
{"formula": "TaCrRh6", "space_group": "P4/mmm", "property": "plasma frequency and Fermi velocity", "method": {"name": "r²SCAN", "program": "The DFT code and BoltzTraP2 26.3.1", "known_error": "In our tests on 28 metals, its plasma frequencies missed the measured ones by 13% in the median and were mostly too high, most of all in the magnets Fe and FeSn, at 1.7 and 2.6 times the measured."}, "notes": ["BoltzTraP2 interpolated the bands from 4056 irreducible k-points. The sums over the Fermi surface are at 300 K, without spin–orbit coupling. The plasma frequency is Drude's, unscreened. All electrons are taken to have one mean free path λ, which isn't calculated. Correlations that make electrons heavier are left out.", "These are the figures of the magnetic order that is given, and can change much with that order.", "The remaining notes are on the crystal's structure and ground state.", "r²SCAN puts the magnetic metals Cr, Fe and Co too low in energy beside many of their compounds, so one that has been made can seem unstable, most of all where that element is among its competing phases.", "r²SCAN can give a metal moments that are too large, or that the real one lacks, and can choose the wrong order."], "values": {"plasma_frequency_eV": 4.39, "rms_fermi_velocity_1e5_m_per_s": 3.69, "resistivity_times_mean_free_path_1e-16_ohm_m2": 10.3, "lowest_plasma_frequency_eV": 4.11, "highest_plasma_frequency_eV": 4.89, "resistivity_times_mean_free_path_along_best_axis_1e-16_ohm_m2": 8.19, "resistivity_times_mean_free_path_along_worst_axis_1e-16_ohm_m2": 11.8}, "structure": {"cell": {"a": 5.422, "c": 3.819}, "sites": [["Ta", "1a", 0, 0, 0], ["Cr", "1c", 0.5, 0.5, 0], ["Rh", "2f", 0, 0.5, 0], ["Rh", "4k", 0.2525, 0.2525, 0.5]], "relaxed_in": "r²SCAN", "starting_structure": "a calculated one from the Alexandria database"}, "ground_state": {"method": "r²SCAN", "program": "dft", "energy_above_hull_meV_per_atom": 33, "magnetic_order": "antiferromagnetic"}, "notes_on_the_results": {"notes": ["The plasma frequency is 4.11 eV in the ab plane and 4.89 along c, with a root mean square of 4.39. On their own k-mesh, these sums have 0.76 states per eV and atom at the Fermi level.", "The resistivity times λ is 11.8 × 10⁻¹⁶ Ω m² in the ab plane and 8.19 along c, with a harmonic mean of 10.3."]}, "run_times": {"this_property": ["r²SCAN single point with band energies, 28 runs (16 atoms, 400 k-points, spin-polarised): from 24 s (bands at 48 k-points) to 1.7 min (bands at 320 k-points) on 16 vCPUs (AMD EPYC), summing to 24 min.", "BoltzTraP2, band interpolation and Boltzmann transport, 5 runs (16 atoms): from 8 s (28 bands, 48 irreducible k-points) to 35 s (30 bands, 1,530 irreducible k-points) on 4 vCPUs (AMD EPYC), summing to 74 s.", "BoltzTraP2, band interpolation and Boltzmann transport (16 atoms, 30 bands, 4,056 irreducible k-points): 1.8 min on 32 vCPUs (AMD EPYC).", "Together these used 7.4 vCPU-hours."]}}